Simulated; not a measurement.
{"formula": "CuSeO3", "space_group": "Pbca", "property": "magnetic ground state among collinear orders", "method": {"name": "r²SCAN", "program": "dft", "known_error": "On insulators without a U in our tests, it told rightly whether a magnet has a net moment or is an antiferromagnet in 124 of 135, missed measured ordered moments by 0.4 μB on average, and gave an order to 9 of 22 that really have none. Its competing phases and elements may have used any of our builds. Put on one zero, their energies agreed within 0.13 meV per atom in nine of ten, but about one magnetic run in fifty ended in another state."}, "notes": ["The moments are spins alone, and a site's is that within a sphere whose radius is about 0.4 of its atom's shortest bond.", "A label such as O1 counts that element's sites, in the structure's order."], "caution": "Some of these results are doubtful; see the notes after them.", "structure": {"cell": {"a": 5.963, "b": 12.244, "c": 7.039}, "sites": [["Cu", "8c", 0.1518, 0.0927, 0.0751], ["Se", "8c", 0.1095, 0.1451, 0.5522], ["O", "8c", 0.0273, 0.5914, 0.1438], ["O", "8c", 0.1445, 0.5686, 0.5425], ["O", "8c", 0.2038, 0.2358, 0.9606]], "relaxed_in": "r²SCAN", "starting_structure": "a calculated one from the Materials Project"}, "values": {"magnetic_order": "antiferromagnetic", "kind_of_order_is_decided_in_this_method": true, "net_moment_μB_per_formula_unit": 0.0, "site_moments_μB": {"Cu": [0.67, -0.67], "O1": [0.08, -0.08], "O3": [0.06, -0.06]}, "list_of_orders": [{"order": "the ground state's order (spins opposed in all of the Cu–Cu pairs at 3.06 Å, none at 3.87 Å, all at 4.84 Å and none at 5.00 Å)", "energy_meV_per_magnetic_atom": -23}, {"order": "spins opposed in all of the Cu–Cu pairs at 3.06 Å, none at 3.87 Å, all at 4.84 Å and all at 5.00 Å", "energy_meV_per_magnetic_atom": -20}, {"order": "spins opposed in all of the Cu–Cu pairs at 3.06 Å, half at 3.87 Å, all at 4.84 Å and half at 5.00 Å", "energy_meV_per_magnetic_atom": -18.8}, {"order": "spins opposed in all of the Cu–Cu pairs at 3.06 Å, half at 3.87 Å, none at 4.84 Å and half at 5.00 Å", "energy_meV_per_magnetic_atom": -18.6}, {"order": "parallel spins", "energy_meV_per_magnetic_atom": 0}]}, "measured": ["Measured on CuSeO3 (Pnma): saturation moment per atom 0.16 μB (powder, SQUID magnetometry in 1 T).", "Measured on CuSeO3 (Pnma): saturation moment per atom 0.14 μB (powder, magnetometry)."], "ground_state": {"method": "r²SCAN", "program": "dft", "energy_above_hull_meV_per_atom": 0}, "notes_on_the_results": {"notes": ["By their coarse meshes of k-points, the list's energies can be several meV off.", "Spins are opposed in all of the Cu–Cu pairs at 3.09 Å and in none at 3.87 Å. The spins form (010) layers 2.3 to 3.9 Å apart, two up and two down.", "This is the lowest state found from 34 collinear starts. The list's distances and energies, per Cu, are from rougher runs with fewer k-points, on the structure relaxed from parallel spins. With the two compared states relaxed and with the full k-points, this state lies 25 meV per Cu below parallel spins. The list leaves out further states, from −17.4 up.", "Without a U, the gap in r²SCAN of a compound with moments on an open d shell can be several times too narrow."]}}